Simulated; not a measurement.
{"formula": "Zr2Ti4In3", "space_group": "C2/m", "property": "relaxed structure and formation energy", "method": {"name": "r²SCAN", "program": "dft", "known_error": "On alloys and other crystals with few anions or none in our tests, it missed measured formation enthalpies by 0.05 eV per atom and volumes by 1.5% on average. Its competing phases and elements may have used any of our builds. Put on one zero, their energies agreed within 0.13 meV per atom in nine of ten, but about one magnetic run in fifty ended in another state."}, "notes": ["A learned potential took the relaxation's first steps, and DFT finished it. No distortion of lower symmetry was looked for, except any that an order of spins or orbitals brings, so the crystal may be unstable against one.", "The hull is built from a list of measured and predicted phases of these elements, in the same method. Most of those were relaxed by a learned potential and then loosely by DFT, which in a few left the potential's cell as it was.", "In our tests the cohesive energies of 22 transition metals missed by 0.4 eV per atom on average, and a compound carries its elements' errors in proportion.", "The states at the Fermi level are averaged over about 0.1 eV.", "A label such as Ti1 counts that element's sites, in the structure's order.", "The formation energy is relative to ω-Zr (lower in r²SCAN than its usual form), ω-Ti (lower in r²SCAN than its usual form) and tetragonal In.", "Our list of phases has no other structure of this formula, so none was compared.", "r²SCAN can give a metal moments that are too large, or that the real one lacks, and can choose the wrong order."], "structure": {"cell": {"a": 10.253, "b": 4.282, "c": 9.138, "beta": 115.38}, "sites": [["Zr", "4i", 0.327, 0, 0.7738], ["Ti", "4i", 0.0022, 0, 0.6745], ["Ti", "4i", 0.3339, 0, 0.1089], ["In", "2a", 0, 0, 0], ["In", "4i", 0.3452, 0, 0.4453]], "relaxed_in": "r²SCAN", "before_relaxation": {"source": "a calculated one from the Alexandria database", "space_group": "C2/m", "cell": {"a": 10.083, "b": 4.229, "c": 9.247, "beta": 113.73}, "sites": [["Zr", "4i", 0.3279, 0, 0.7732], ["Ti", "4i", 0.0028, 0, 0.6777], ["Ti", "4i", 0.3297, 0, 0.1045], ["In", "2a", 0, 0, 0], ["In", "4i", 0.3445, 0, 0.4451]]}}, "values": {"formation_energy_eV_per_atom": -0.203, "energy_above_hull_meV_per_atom": 82, "cohesive_energy_eV_per_atom": 4.35, "band_gap_eV": 0.0, "states_at_fermi_level_per_eV_per_atom": 0.59, "unenhanced_sommerfeld_coefficient_mJ_per_K2_per_mol_of_atoms": 1.39, "density_g_per_cm3": 6.58, "volume_Å3_per_atom": 20.14, "magnetic_order": "antiferromagnetic", "kind_of_order_is_decided_in_this_method": true, "net_moment_μB_per_formula_unit": 0.0, "dimensions_of_bonding": 3, "is_polar": false, "nearest_neighbours_Å": {"In–In": 2.89, "Ti–Ti": 2.91, "Zr–In": 2.95}, "neighbours": {"Zr": "5 In (2 at 2.95, 2 at 2.98 and 1 at 3.09 Å) and 7 Ti at 3.03 to 3.17 Å [cuboctahedron]", "Ti1": "3 Ti (2 at 2.91 and 1 at 3.17 Å), 6 In at 2.94 to 3.25 Å and 3 Zr (1 at 3.05 and 2 at 3.17 Å) [cuboctahedron]", "Ti2": "4 Ti (2 at 2.91 and 2 at 2.93 Å), 4 In (1 at 3.03, 1 at 3.13 and 2 at 3.15 Å) and 4 Zr (1 at 3.03, 2 at 3.16 and 1 at 3.17 Å) [cuboctahedron]", "In1": "4 Zr at 2.98 Å and 8 Ti (2 at 2.98, 2 at 3.13 and 4 at 3.15 Å) [cuboctahedron]", "In2": "3 In (1 at 2.89 and 2 at 3.33 Å), 6 Ti at 2.94 to 3.25 Å and 3 Zr (2 at 2.95 and 1 at 3.09 Å) [cuboctahedron]"}, "lowest_mixture_of_other_formulas": [{"formula": "Ti3In", "space_group": "I4/mmm", "share_of_atoms": 0.593, "formation_energy_eV_per_atom": -0.197, "structure_is_from": "the Materials Project"}, {"formula": "ZrIn", "space_group": "P4/mmm", "share_of_atoms": 0.259, "formation_energy_eV_per_atom": -0.434, "structure_is_from": "the Materials Project"}, {"formula": "Zr5In3", "space_group": "I4/mcm", "share_of_atoms": 0.148, "formation_energy_eV_per_atom": -0.375, "structure_is_by_analogy": true}], "energy_above_that_mixture_meV_per_atom": 82}, "run_times": {"relaxation_and_ground_state": ["The learned potential PET-MAD, first guess at the structure, which DFT may not use (9 atoms): 21 s on 4 vCPUs (Intel Xeon).", "r²SCAN single point, 2 runs (9 atoms): 24 s (64 k-points, spin-polarised) and 24 s (288 k-points, light settings) on 4 vCPUs (Intel Xeon).", "r²SCAN single point, 30 runs (spin-polarised): from 7 s (9 atoms, 288 k-points, light settings) to 60 s (18 atoms, 288 k-points) on 16 vCPUs, summing to 13 min.", "r²SCAN relaxation, 2 runs (spin-polarised): 18 s (9 atoms, 240 k-points, 6 steps) and 73 s (18 atoms, 120 k-points, 8 steps) on 16 vCPUs.", "r²SCAN single point (9 atoms, 288 k-points, spin-polarised, light settings): 3.1 min on 16 vCPUs (Intel Xeon).", "r²SCAN single point with band energies (18 atoms, 288 k-points, bands at 180 k-points, spin-polarised): 51 s on 16 vCPUs (AMD EPYC).", "Together these used 5.0 vCPU-hours."]}}